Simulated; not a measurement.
{"title": "On InF₃(01-12), one In atom takes 3 C₂H₅ in exchange for the surface's halide", "sort": "ligand exchange", "process": "A model of a step in thermal atomic layer etching. Materials and reagents are varied systematically, so this pair needn't be a known or workable etch.", "surface": "InF₃(01-12). The reacting atom is one of the top In atoms, chosen for its low coordination. It starts with 6 F as neighbours, of which no F is terminal.", "notation": "Each energy is that of its equation's right side less the left, so it's negative where energy is released. What isn't in square brackets is a gas.", "series": [{"series": "On fluorides and fluorinated surfaces, a metal atom takes 3 C₂H₅ in exchange for the surface's halide", "what_changes": "the surface", "here": "InF₃(01-12)"}, {"series": "On InF₃(01-12), one In atom takes 3 of an anionic ligand in exchange for the surface's halide", "what_changes": "the ligand", "here": "C₂H₅"}, {"series": "On InF₃(01-12), one In atom takes one C₂H₅ after another", "what_changes": "their number", "here": 3}, {"series": "On fluorides and fluorinated surfaces, a metal atom takes as many C₂H₅ as its valence", "what_changes": "the surface", "here": "InF₃(01-12)"}], "method": {"slab": "The slab was cut from the crystal, at r²SCAN+rVV10's lattice, as a stoichiometric and nonpolar one whose ending the learned potential PET-MAD chose. Both its sides were relaxed in r²SCAN+rVV10 before its lowest atoms were held. As it relaxed, the face rebuilt itself, so that its top octahedra share edges in pairs, and none has a terminal F. For this record DFT relaxed all but the 24 held atoms of the slab's 96 (In₂₄F₇₂), in a periodic cell of 11.46 by 11.74 Å at 61° (1.17 nm²) that is 30 Å high.", "dft": "Plane-wave PAW DFT in our DFT code, with a cutoff of 570 eV (around which the plane waves fade out), the Γ point alone, Gaussian smearing of 0.02 eV and a dipole correction. Each gas is one molecule in a box, at the same cutoff. Structures were converged on r²SCAN+rVV10's own forces, to 0.03 eV/Å unless a doubt says otherwise, by our optimiser, in which a learned potential only chooses the next point. Each energy is then a single point with a search for lower electronic states, magnetic ones included. The values in HSE06-D3(BJ), rev-vdW-DF2, RPBE and ωB97M-V are such single points on r²SCAN+rVV10's structures, and not those methods' own minima or saddles. RPBE has no dispersion term, so can put a state that dispersion binds, as it does a large adsorbed molecule, far too high.", "search": "Each changed surface was searched with the potential PET-MAD-S 1.6, learned from r²SCAN without spin, with D3(BJ) added, in 480 to 528 relaxations from random starts, short hot dynamics, ligands placed anew and hops of anions. Only forms in which every ligand is whole and bonded to the reacting atom, and no other metal atom has moved by over 1.6 Å, were counted. Those counts include a deeper search, from new starts and with more moves of anions, for the surface with 2 C₂H₅ on its In atom and 2 F fewer, the surface with 3 C₂H₅ on its In atom and 3 F fewer and the surface without its In atom and 3 F. For the surface with 3 C₂H₅ on its In atom and 3 F fewer, DFT also relaxed a form that was found from another start. The vacancy was also searched without the limit on moves, which found nothing over 0.1 eV below the given form. More starts were then made from these states' forms and their relatives' (with other ligands, or more or fewer, on this slab or a like one), and most were first relaxed and ranked with a second learned potential. Such a start led DFT to the given form of [the surface with 2 C₂H₅ on its In atom and 2 F fewer] and [the surface without its In atom and 3 F]. This record's counts and times leave out that ranking, and the starts that weren't kept. Molecules' shapes and spins were searched with the learned potential OrbMol-v2. DFT relaxed the lowest one or few of each, and its own lowest is given. A lower form may exist.", "crystal": "The bulk crystal is InF₃ in the space group R-3c, relaxed in r²SCAN+rVV10, with a 5×5×5 mesh of k-points."}, "known_errors": ["This sort missed our check against the temperatures at which chlorosilanes and TiCl₄ begin to etch fluoride powders, which tests only an order. Over 17 cases, the energy of an atom's whole removal from one flat face in r²SCAN+rVV10 put 28 of 38 like pairs (74%) in the measured order, where the mark was 75% and chance gives 50%. Those cases rest on seven slabs, and no other ligand or sort of surface was tested.", "A search with twice the effort and another seed led DFT to a form of one of the changed surfaces over 0.1 eV lower in 11 of 46 repeated cases (by up to 1.33 eV). Those repeats were made without any deeper search. On halides, slabs with 1.5 to 2.1 times the atoms changed 12 cases' energies by 0.076 eV on average (2.1% of their mean size), and by at most 0.22. VASP, on the same structures and where it found the same total moments, changed 26 cases' energies by 0.035 eV on average (1.3% of their mean size), and by at most 0.18. A finer k-mesh changed 24 cases' energies by 0.007 eV on average (0.2% of their mean size), and by at most 0.08.", "With two or more ligands on the atom, one search alone can miss a far lower form. ", "Molecules and crystals passed our check of the changes between like cases, against measured or tabulated enthalpies, which include the vibrations that these energies lack. r²SCAN+rVV10's mean errors, with their shares of the enthalpies' mean size, were 0.17 eV (5%) for 19 sublimations of halides, 0.10 eV (9%) for 13 gaseous dimers and adducts, 0.31 eV (33%) for 9 gas reactions that each exchange two to four F for Cl (half of it from InF₃ alone) and 0.33 eV (35%) for 4 reactions that form gaseous acetylacetonates. In the first two groups its values mostly lie above the enthalpies. On r²SCAN+rVV10's structures the four shares were 4, 8, 50 and 52% in HSE06-D3(BJ); 11, 10, 39 and 46% in rev-vdW-DF2; 43, 42, 41 and 53% in RPBE; 4, 5, 35 and 24% in ωB97M-V.", "Energies are electronic ones, extrapolated to no smearing, with no zero-point, thermal or entropy terms and no spin–orbit coupling. They hold for this slab and coverage, and the slab's size wasn't varied for this case.", "These are differences between minima. No barrier was calculated, nor any decomposition of the ligands, and each gas is the one written molecule, though some would condense or form larger ones."], "values": [{"quantity": "energy to take up the last ligand from its acid", "definition": "[the surface with 2 C₂H₅ on its In atom and 2 F fewer] + C₂H₆ → [the surface with 3 C₂H₅ on its In atom and 3 F fewer] + HF", "eV": {"r²SCAN+rVV10": 2.23, "HSE06-D3(BJ)": 2.11, "rev-vdW-DF2": 2.08, "RPBE": 2.67, "ωB97M-V": 2.06}, "agreement": "The 4 methods with dispersion agree on the sign, and span 0.17 eV, or 8% of r²SCAN+rVV10's value. RPBE, without dispersion, has the same sign as r²SCAN+rVV10."}, {"quantity": "energy for the atom to leave with its ligands", "definition": "[the surface with 3 C₂H₅ on its In atom and 3 F fewer] → [the surface without its In atom and 3 F] + In(C₂H₅)₃", "eV": {"r²SCAN+rVV10": 1.99, "HSE06-D3(BJ)": 1.75, "rev-vdW-DF2": 1.68, "RPBE": -0.16, "ωB97M-V": 1.86}, "agreement": "The 4 methods with dispersion agree on the sign, and span 0.31 eV, or 16% of r²SCAN+rVV10's value. RPBE, without dispersion, has the opposite sign to r²SCAN+rVV10."}, {"quantity": "energy for the atom to leave as its plain halide", "definition": "[the starting surface] → [the surface without its In atom and 3 F] + InF₃", "eV": {"r²SCAN+rVV10": 4.86, "HSE06-D3(BJ)": 4.41, "rev-vdW-DF2": 3.85, "RPBE": 2.49, "ωB97M-V": 4.68}, "agreement": "The 4 methods with dispersion agree on the sign, and span 1.01 eV, or 21% of r²SCAN+rVV10's value. RPBE, without dispersion, has the same sign as r²SCAN+rVV10."}, {"quantity": "energy of the whole removal from this site", "definition": "[the starting surface] + 3 C₂H₆ → [the surface without its In atom and 3 F] + In(C₂H₅)₃ + 3 HF", "eV": {"r²SCAN+rVV10": 7.81, "HSE06-D3(BJ)": 6.94, "rev-vdW-DF2": 6.57, "RPBE": 5.44, "ωB97M-V": 7.37}, "agreement": "The 4 methods with dispersion agree on the sign, and span 1.24 eV, or 16% of r²SCAN+rVV10's value. RPBE, without dispersion, has the same sign as r²SCAN+rVV10."}, {"quantity": "energy of the whole removal from the bulk crystal", "definition": "[one In atom's share of the bulk crystal] + 3 C₂H₆ → In(C₂H₅)₃ + 3 HF", "eV": {"r²SCAN+rVV10": 6.62, "HSE06-D3(BJ)": 5.86, "rev-vdW-DF2": 5.66, "RPBE": 4.89, "ωB97M-V": 6.21}, "agreement": "The 4 methods with dispersion agree on the sign, and span 0.96 eV, or 15% of r²SCAN+rVV10's value. RPBE, without dispersion, has the same sign as r²SCAN+rVV10."}, {"quantity": "dimerisation energy of the product", "definition": "2 In(C₂H₅)₃ → (In(C₂H₅)₃)₂", "eV": {"r²SCAN+rVV10": -0.62, "HSE06-D3(BJ)": -0.47, "rev-vdW-DF2": -0.4, "RPBE": 0.48, "ωB97M-V": -0.53}, "agreement": "The 4 methods with dispersion agree on the sign, and span 0.22 eV, or 35% of r²SCAN+rVV10's value. RPBE, without dispersion, has the opposite sign to r²SCAN+rVV10."}, {"quantity": "energy to take up the last ligand from another reagent", "definition": "[the surface with 2 C₂H₅ on its In atom and 2 F fewer] + Zn(C₂H₅)₂ → [the surface with 3 C₂H₅ on its In atom and 3 F fewer] + ZnF(C₂H₅)", "eV": {"r²SCAN+rVV10": 0.91, "HSE06-D3(BJ)": 0.89, "rev-vdW-DF2": 0.82, "RPBE": 1.39, "ωB97M-V": 0.79}, "agreement": "The 4 methods with dispersion agree on the sign, and span 0.12 eV, or 13% of r²SCAN+rVV10's value. RPBE, without dispersion, has the same sign as r²SCAN+rVV10."}, {"quantity": "energy of the whole removal from this site by that reagent", "definition": "[the starting surface] + 3 Zn(C₂H₅)₂ → [the surface without its In atom and 3 F] + In(C₂H₅)₃ + 3 ZnF(C₂H₅)", "eV": {"r²SCAN+rVV10": 3.85, "HSE06-D3(BJ)": 3.29, "rev-vdW-DF2": 2.77, "RPBE": 1.59, "ωB97M-V": 3.59}, "agreement": "The 4 methods with dispersion agree on the sign, and span 1.08 eV, or 28% of r²SCAN+rVV10's value. RPBE, without dispersion, has the same sign as r²SCAN+rVV10."}], "notes": ["In the search for the surface with 2 C₂H₅ on its In atom and 2 F fewer, the learned potential met a form 1.48 eV below the given one, in which a ligand broke up or bonded to another atom than a metal's, and which DFT didn't calculate. That form was passed over, so the state may be metastable.", "With 2 C₂H₅, 1 of the surface's own F has gone to a new site, and that state's energy includes this, on which the methods can differ much.", "With 2 C₂H₅, a ligand is mainly bonded to a neighbouring In atom.", "In the search for the surface with 3 C₂H₅ on its In atom and 3 F fewer, the learned potential met a form 1.14 eV below the given one, in which a ligand broke up or bonded to another atom than a metal's, and which DFT didn't calculate (DFT met a form 0.20 eV lower in which a ligand was no longer bonded to the reacting atom). That form was passed over, so the state may be metastable.", "With 3 C₂H₅, the In atom has moved 3.3 Å from its site, and is already partly removed.", "With 3 C₂H₅, a ligand is mainly bonded to a neighbouring In atom."], "states": {"about": "All of these are r²SCAN+rVV10's, unless a key names another method. An atom's number is its place in the cell, and a bonded neighbour is any atom within about 1.3 times the sum of the covalent radii. A slab's gap and edges are those of the whole thin slab at its k-points, surface states and underside included, so they aren't the material's own. Where a molecule has no bound empty level, its LUMO is a state of its box. The dipole is the whole cell's, and is positive where its positive end is on top. Numbers differ from state to state. Positions are those of the reacting atom, its ligands and their bonded neighbours, or of the atoms around a vacancy, with the vacuum along +z.", "each": [{"state": "the starting surface", "formula": "In₂₄F₇₂", "bonded_neighbours_Å": {"In22": "F41 2.08, F42 2.08, F74 2.09, F86 2.09, F88 2.10, F91 2.13"}, "bonds_that_tie_it_to_the_surface_Å": {"In22": [2.08, 2.08, 2.09, 2.09, 2.1, 2.13]}, "bader_charges_e": {"In22": 2.23}, "gap_eV": {"r²SCAN+rVV10": 4.75, "HSE06-D3(BJ)": 6.19}, "band_edges_from_the_vacuum_eV": {"r²SCAN+rVV10": {"highest_filled": -9.62, "lowest_empty": -4.87}, "HSE06-D3(BJ)": {"highest_filled": -10.73, "lowest_empty": -4.55}}, "dipole_e_Å": -0.01, "positions_Å": "In22 2.01 -0.08 14.93; F41 0.46 1.10 15.64; F42 1.37 0.62 13.08; F74 3.32 1.38 15.64; F86 3.42 -1.03 13.72; F88 0.45 -1.48 14.90; F91 3.22 -1.28 16.20"}, {"state": "the surface with 2 C₂H₅ on its In atom and 2 F fewer", "formula": "In₂₄C₄H₁₀F₇₀", "other_starts_relaxed_by_dft_lie_higher_by_eV": [0.17, 0.45, 0.55, 0.62, 1.02, 1.14, 1.22], "bonded_neighbours_Å": {"In22": "F84 2.08, F41 2.21, F89 2.27, C95 2.15, C102 2.61"}, "bonds_that_tie_it_to_the_surface_Å": {"In22": [2.08, 2.21, 2.27]}, "ligands'_bonds_to_metal_atoms_Å": ["C₂H₅: C95–In22 2.15", "C₂H₅: C102–In20 2.17, C102–In22 2.61"], "rise_from_its_starting_place_Å": 1.5, "bader_charges_e": {"In22": 1.69, "C95": -0.28, "C102": -0.42, "sum over the ligands": -0.42}, "gap_eV": {"r²SCAN+rVV10": 2.28, "HSE06-D3(BJ)": 3.13}, "dipole_e_Å": 0.09}, {"state": "the surface with 3 C₂H₅ on its In atom and 3 F fewer", "formula": "In₂₄C₆H₁₅F₆₉", "other_starts_relaxed_by_dft_lie_higher_by_eV": [1.44, 1.44, 1.49, 1.71], "bonded_neighbours_Å": {"In22": "C108 2.14, C94 2.15, F73 2.16"}, "bonds_that_tie_it_to_the_surface_Å": {"In22": [2.16]}, "ligands'_bonds_to_metal_atoms_Å": ["C₂H₅: C94–In22 2.15", "C₂H₅: C101–In22 2.77, C101–In24 2.15", "C₂H₅: C108–In22 2.14"], "rise_from_its_starting_place_Å": 2.97, "bader_charges_e": {"In22": 1.32, "C94": -0.3, "C101": -0.36, "C108": -0.31, "sum over the ligands": -0.74}, "gap_eV": {"r²SCAN+rVV10": 2.45, "HSE06-D3(BJ)": 3.28}, "band_edges_from_the_vacuum_eV": {"r²SCAN+rVV10": {"highest_filled": -6.16, "lowest_empty": -3.71}, "HSE06-D3(BJ)": {"highest_filled": -6.66, "lowest_empty": -3.38}}, "dipole_e_Å": 0.72, "positions_Å": "In22 3.20 0.46 17.90; In24 4.86 -3.03 15.04; F73 4.05 1.83 16.46; C94 5.00 0.33 19.07; C95 5.62 1.71 19.32; H96 5.68 -0.30 18.49; H97 4.79 -0.19 20.00; H98 4.96 2.35 19.92; H99 5.83 2.24 18.40; H100 6.56 1.61 19.87; C101 3.87 -1.32 15.89; C102 3.18 -0.63 14.72; H103 3.18 -1.75 16.62; H104 4.69 -0.74 16.34; H105 3.87 -0.44 13.90; H106 2.36 -1.25 14.34; H107 2.73 0.33 14.98; C108 1.09 0.39 17.51; C109 0.35 -0.69 18.29; H110 0.70 1.39 17.70; H111 1.02 0.19 16.44; H112 0.75 -1.69 18.08; H113 0.39 -0.53 19.37; H114 -0.70 -0.71 17.98"}, {"state": "C₂H₆", "formula": "C₂H₆", "bonded_neighbours_Å": {"H1": "C2 1.09"}, "bader_charges_e": {"H1": -0.02, "C2": 0.06}}, {"state": "HF", "formula": "HF", "bonded_neighbours_Å": {"H1": "F2 0.92"}, "bader_charges_e": {"H1": 0.72, "F2": -0.72}}, {"state": "the surface without its In atom and 3 F", "formula": "In₂₃F₆₉", "other_starts_relaxed_by_dft_lie_higher_by_eV": [0.22, 0.49, 0.71, 0.75], "bonded_neighbours_Å": {"F41": "In21 2.05, In8 2.10", "In21": "F40 1.93, F34 2.05, F41 2.05, F81 2.09, F69 2.09", "F40": "In21 1.93", "F84": "In9 2.07, In23 2.17", "F72": "In20 2.10, In17 2.14", "In23": "F59 2.07, F75 2.09, F68 2.10, F87 2.10, F74 2.15, F84 2.17", "F87": "In23 2.10, In9 2.14", "In9": "F84 2.07, F77 2.09, F82 2.10, F88 2.10, F43 2.10, F87 2.14"}, "gap_eV": {"r²SCAN+rVV10": 3.93, "HSE06-D3(BJ)": 5.39}, "dipole_e_Å": -0.36, "positions_Å": "In9 -5.19 -0.58 14.92; In21 -0.12 1.24 14.42; In23 -7.16 -3.26 14.96; F40 -0.06 1.31 16.34; F41 1.30 0.51 13.12; F72 3.00 3.24 15.85; F84 -6.94 -1.30 14.07; F87 -6.02 -2.05 16.24"}, {"state": "In(C₂H₅)₃", "formula": "InC₆H₁₅", "bonded_neighbours_Å": {"In1": "C16 2.18, C2 2.19, C9 2.19"}, "bader_charges_e": {"In1": 1.18, "C2": -0.32, "C9": -0.32, "C16": -0.32}, "homo_lumo_gap_eV": {"r²SCAN+rVV10": 4.12, "HSE06-D3(BJ)": 4.77}, "positions_Å": "In1 9.25 8.85 10.11; C2 9.53 10.09 11.88; C3 10.57 11.20 11.71; H4 9.80 9.43 12.71; H5 8.56 10.51 12.15; H6 10.30 11.89 10.91; H7 11.56 10.80 11.46; H8 10.69 11.80 12.62; C9 10.43 9.24 8.31; C10 10.14 8.30 7.14; H11 10.27 10.28 8.03; H12 11.49 9.17 8.60; H13 9.09 8.38 6.82; H14 10.76 8.53 6.27; H15 10.31 7.26 7.40; C16 7.79 7.22 10.14; C17 7.17 6.96 11.50; H18 8.29 6.32 9.75; H19 7.02 7.46 9.40; H20 6.65 7.84 11.89; H21 7.92 6.69 12.25; H22 6.44 6.14 11.48"}, {"state": "InF₃", "formula": "InF₃", "bonded_neighbours_Å": {"In1": "F4 1.92, F3 1.92, F2 1.92"}, "bader_charges_e": {"In1": 2.05, "F4": -0.68}}, {"state": "(In(C₂H₅)₃)₂", "formula": "In₂C₁₂H₃₀", "other_starts_relaxed_by_dft_lie_higher_by_eV": [0.03], "bonded_neighbours_Å": {"In1": "C2 2.18, C16 2.18, C9 2.33, C31 2.62", "In23": "C38 2.18, C24 2.19, C31 2.34, C9 2.62"}, "bader_charges_e": {"In1": 1.19, "In23": 1.18, "C38": -0.31}}, {"state": "Zn(C₂H₅)₂", "formula": "ZnC₄H₁₀", "bonded_neighbours_Å": {"Zn1": "C2 1.93, C9 1.93"}, "bader_charges_e": {"Zn1": 0.78, "C9": -0.31}}, {"state": "ZnF(C₂H₅)", "formula": "ZnC₂H₅F", "bonded_neighbours_Å": {"Zn1": "F2 1.74, C3 1.90"}, "bader_charges_e": {"Zn1": 0.99, "F2": -0.72, "C3": -0.27}}]}, "run_times": ["r²SCAN+rVV10 relaxation in our DFT code, with the learned potential PET-MAD choosing the steps, 28 runs (92 to 114 atoms): 27 to 1,536 s each on 16 vCPUs (AMD EPYC, AMD EPYC 9755, Intel Xeon).", "r²SCAN+rVV10 single point in our DFT code, with a search for lower electronic states, 28 runs (92 to 114 atoms): 34 to 608 s each on 16 vCPUs (AMD EPYC, AMD EPYC 9755, Intel Xeon, Intel Xeon 6975P-C).", "search for low forms with the learned potential PET-MAD and D3(BJ), 9 runs (92 to 114 atoms): 1,054 to 3,291 s each on 16 vCPUs (AMD EPYC).", "search for low forms with the learned potential PET-MAD and D3(BJ) (96 atoms): 1,426 s on 32 vCPUs (AMD EPYC).", "rev-vdW-DF2 single point in our DFT code, with a search for lower electronic states, 5 runs (92 to 114 atoms): 29 to 99 s each on 16 vCPUs (AMD EPYC, AMD EPYC 9755).", "RPBE single point in our DFT code, with a search for lower electronic states, 5 runs (92 to 114 atoms): 19 to 65 s each on 16 vCPUs (AMD EPYC, AMD EPYC 9755).", "HSE06-D3(BJ) single point in our DFT code, with a search for lower electronic states, 2 runs (92 to 96 atoms): 15 s each on one H200.", "ωB97M-V single point in our DFT code, with a search for lower electronic states, 2 runs (92 to 96 atoms): 20 to 52 s each on one H200.", "HSE06-D3(BJ) single point in our DFT code, with a search for lower electronic states, 3 runs (92 to 114 atoms): 12 to 20 s each on one H100.", "ωB97M-V single point in our DFT code, with a search for lower electronic states, 3 runs (92 to 114 atoms): 25 to 39 s each on one H100.", "search for a molecule's low forms with the learned potential OrbMol-v2, 7 runs (2 to 43 atoms): 11 to 479 s each on 8 vCPUs (AMD EPYC, Intel Xeon).", "r²SCAN+rVV10 relaxation of a molecule in our DFT code, with the learned potential OrbMol-v2 choosing the steps, 8 runs (2 to 44 atoms): 12 to 526 s each on 16 vCPUs (AMD EPYC, Intel Xeon).", "r²SCAN+rVV10 single point of a molecule in our DFT code, with a search for lower electronic states, 5 runs (2 to 15 atoms): 32 to 51 s each on 8 vCPUs (AMD EPYC).", "rev-vdW-DF2 single point of a molecule in our DFT code, with a search for lower electronic states, 5 runs (2 to 15 atoms): 18 to 36 s each on 8 vCPUs (AMD EPYC).", "RPBE single point of a molecule in our DFT code, with a search for lower electronic states, 5 runs (2 to 15 atoms): 9 to 18 s each on 8 vCPUs (AMD EPYC).", "HSE06-D3(BJ) single point of a molecule in our DFT code, with a search for lower electronic states, 3 runs (2 to 8 atoms): 19 to 24 s each on 8 vCPUs (AMD EPYC).", "ωB97M-V single point of a molecule in our DFT code, with a search for lower electronic states, 3 runs (2 to 8 atoms): 58 to 66 s each on 8 vCPUs (AMD EPYC).", "r²SCAN+rVV10 single point of a molecule in our DFT code, with a search for lower electronic states, 3 runs (22 to 44 atoms): 49 to 151 s each on 16 vCPUs (AMD EPYC, Intel Xeon).", "rev-vdW-DF2 single point of a molecule in our DFT code, with a search for lower electronic states, 2 runs (22 to 44 atoms): 34 to 68 s each on 16 vCPUs (Intel Xeon).", "RPBE single point of a molecule in our DFT code, with a search for lower electronic states, 2 runs (22 to 44 atoms): 21 to 35 s each on 16 vCPUs (AMD EPYC, Intel Xeon).", "HSE06-D3(BJ) single point of a molecule in our DFT code, with a search for lower electronic states, 2 runs (22 to 44 atoms): 99 to 487 s each on 16 vCPUs (AMD EPYC 9755, Intel Xeon).", "ωB97M-V single point of a molecule in our DFT code, with a search for lower electronic states (22 atoms): 282 s on 16 vCPUs (AMD EPYC 9755).", "a run of our DFT code that needed more memory (44 atoms): 348 s on 16 vCPUs (AMD EPYC 9755).", "ωB97M-V single point of a molecule in our DFT code, with a search for lower electronic states (44 atoms): 554 s on 32 vCPUs (AMD EPYC 9755).", "HSE06-D3(BJ) single point of a molecule in our DFT code, with a search for lower electronic states, 2 runs (9 to 15 atoms): 10 to 13 s each on one H200.", "ωB97M-V single point of a molecule in our DFT code, with a search for lower electronic states, 2 runs (9 to 15 atoms): 15 to 20 s each on one H200.", "r²SCAN+rVV10 single point of the bulk crystal in our DFT code, with a search for lower electronic states (8 atoms): 4 s on 16 vCPUs (AMD EPYC).", "rev-vdW-DF2 single point of the bulk crystal in our DFT code, with a search for lower electronic states (8 atoms): 5 s on 16 vCPUs (AMD EPYC).", "RPBE single point of the bulk crystal in our DFT code, with a search for lower electronic states (8 atoms): 4 s on 16 vCPUs (AMD EPYC).", "HSE06-D3(BJ) single point of the bulk crystal in our DFT code, with a search for lower electronic states (8 atoms): 83 s on 16 vCPUs (AMD EPYC).", "ωB97M-V single point of the bulk crystal in our DFT code, with a search for lower electronic states (8 atoms): 22 s on one H200."]}